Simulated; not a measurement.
{"formula": "Ba8AgAu2", "space_group": "C2/m", "property": "Bader charges", "method": {"name": "r²SCAN, with Bader's analysis of the density", "program": "our DFT code", "known_error": "In our tests on over 100 crystals, our DFT code's and VASP's mean charges of an element differed by 0.01 e in the median, and by about 0.3 e at most, in perchlorates, where our DFT code's match a calculation with all the electrons."}, "notes": ["Sites are numbered by element in the order of the structure's list, and are given only where an element's atoms differ by 0.05 e or more.", "A Bader charge is not an oxidation state: in a salt it's usually smaller, and in an alloy it also counts how the atoms share the space.", "Our own script averages the atoms' charges, and gives any maximum of the density on a bond between two like atoms of a non-metal or metalloid to those atoms.", "The values leave out spin–orbit coupling.", "The remaining notes are on the crystal's structure and ground state.", "r²SCAN can give a metal moments that are too large, or that the real one lacks, and can choose the wrong order."], "caution": "Some of these results are doubtful; see the notes after them.", "values": {"mean_charges_e": null}, "structure": {"cell": {"a": 21.988, "b": 5.62, "c": 8.048, "beta": 99.57}, "sites": [["Ba", "4i", 0.0855, 0, 0.4102], ["Ba", "4i", 0.1698, 0, 0.9636], ["Ba", "4i", 0.285, 0, 0.6525], ["Ba", "4i", 0.45, 0, 0.1964], ["Ag", "2a", 0, 0, 0], ["Au", "4i", 0.2976, 0, 0.2531]], "relaxed_in": "r²SCAN", "starting_structure": "a calculated one from the Alexandria database"}, "ground_state": {"method": "r²SCAN", "program": "our DFT code", "energy_above_hull_meV_per_atom": 66, "magnetic_order": "ferromagnetic", "kind_of_order_is_decided_in_this_method": false}, "notes_on_the_results": {"notes": ["A run for this analysis departs from the ground state's: a moment differs by 0.68 μB. So one of the two isn't converged, or they are in different states. For that reason its figures, which follow, don't count as the crystal's values.", "Bader charges, in e, as each element's mean: Ba +0.74, Ag −1.87 and Au −2.00.", "Where an element's atoms differ, their charges by site are: Ba1 +0.53 to +0.58, Ba2 +0.94, Ba3 +0.72 and Ba4 +0.72.", "The atoms' regions have mean volumes, in Å³, of: Ba 41.6, Ag 55.5 and Au 51.0.", "The remaining notes are on the crystal's structure and ground state.", "In its magnetic order, a distortion shifts atoms by up to 0.07 Å, which is averaged out in the structure that is given."]}, "run_times": {"this_property": ["Our DFT code, r²SCAN single point with Bader charges (11 atoms, 200 k-points, spin-polarised): 16 min on 16 vCPUs (AMD EPYC)."]}}